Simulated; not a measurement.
{"formula": "Nb2V3As2", "space_group": "C2/m", "property": "magnetic ground state among collinear orders", "method": {"name": "r²SCAN", "program": "dft", "known_error": "On metals of V to Ni other than oxides and halides in our tests, it told rightly whether a magnet has a net moment or is an antiferromagnet in 82 of 96, made strong magnets' net moments 14% too large on average, and gave moments to 13 of 22 that have no magnetic order. Its competing phases and elements may have used any of our builds. Put on one zero, their energies agreed within 0.13 meV per atom in nine of ten, but about one magnetic run in fifty ended in another state."}, "notes": ["The moments are spins alone, and a site's is that within a sphere whose radius is about 0.4 of its atom's shortest bond.", "A label such as V1 counts that element's sites, in the structure's order.", "The polarisation is averaged over about 0.1 eV.", "Moments that are too large can reverse the polarisation's sign, as they do in iron.", "In our tests r²SCAN made most magnetic metals' net moments too large, a few by over half. A weak moment can be several times too large, and even a large one may not be real."], "caution": "Some of these results are doubtful; see the notes after them.", "structure": {"cell": {"a": 9.66, "b": 3.409, "c": 6.908, "beta": 110.43}, "sites": [["Nb", "4i", 0.396, 0, 0.244], ["V", "2a", 0, 0, 0], ["V", "4i", 0.131, 0, 0.4408], ["As", "4i", 0.326, 0, 0.7959]], "relaxed_in": "r²SCAN", "starting_structure": "a calculated one from the Alexandria database"}, "values": {"magnetic_order": "ferromagnetic", "kind_of_order_is_decided_in_this_method": false, "net_moment_μB_per_formula_unit": 0.41, "magnetisation_T": 0.045, "site_moments_μB": {"Nb": -0.04, "V1": 0.31, "V2": 0.07}, "spin_polarisation_at_fermi_level_percent": 4, "list_of_orders": [{"order": "parallel spins", "energy_meV_per_magnetic_atom": 0}, {"order": "spins opposed in all of the V1–V1 pairs at 6.91 Å (0.2 μB on V)", "energy_meV_per_magnetic_atom": 1.8}, {"order": "no moments", "energy_meV_per_magnetic_atom": 2.3}]}, "ground_state": {"method": "r²SCAN", "program": "dft", "energy_above_hull_meV_per_atom": 85}, "notes_on_the_results": {"notes": ["By their coarse meshes of k-points, the list's energies can be several meV off.", "The magnetic order is undecided, since the lowest states are too close to rank with confidence. One of them has opposed spins and no net moment, and the values are for another. DFT often gives a metal weak moments that the real one lacks, so this one's may not be real.", "This is the lowest state found from seven collinear starts. The list's distances and energies, per magnetic atom, are from rougher runs with fewer k-points, on the structure relaxed from parallel spins. With the full k-points, and relaxed only where that promised a gain, the best other state lies 3.0 meV per magnetic atom higher. The atoms that count as magnetic here are 1/3 of the V."]}}